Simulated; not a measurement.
{"formula": "MoO2F2", "space_group": "Pmc2_1", "property": "lattice thermal conductivity", "of": {"temperature_K": 300}, "method": {"name": "harmonic phonons by finite displacements in r²SCAN+rVV10", "program": "Our DFT code for the forces and phonopy 4.13 for the interpolation, with our own scripts for the force constants and sums", "known_error": "In our tests of r²SCAN, 11 of 136 crystals with a measured structure had an imaginary mode, and in 7 crystals whose lowest mode was at 20i to 73i cm⁻¹, VASP's lay within 9 cm⁻¹ of it."}, "notes": ["Wavevectors q are in the reciprocal axes of the conventional cell.", "The remaining notes are on the crystal's structure and ground state.", "In a wide-gap oxide of Ti, V, Nb, Ta, Mo or W, the gap in r²SCAN+rVV10 is typically 0 to 15% below the measured edge of absorption, by our tests."], "caution": "Some of these results are doubtful; see the notes after them.", "values": {"conductivity_W_per_m_K": null}, "structure": {"cell": {"a": 6.38, "b": 3.944, "c": 7.793}, "sites": [["Mo", "2a", 0, 0.0614, 0], ["O", "2a", 0, 0.0063, 0.219], ["O", "2a", 0, 0.4935, 0.9765], ["F", "4c", 0.278, 0.0289, 0.4558]], "relaxed_in": "r²SCAN+rVV10", "starting_structure": "a calculated one from the Alexandria database"}, "ground_state": {"method": "r²SCAN+rVV10", "program": "our DFT code", "energy_above_hull_meV_per_atom": 61, "magnetic_order": "none"}, "notes_on_the_results": {"notes": ["No conductivity was calculated, since the Boltzmann equation needs every phonon to be real.", "There are imaginary modes at 6 of the 8 wavevectors that were calculated. The lowest calculated mode is 50i cm⁻¹ at q = (1/2, 1/2, 0). It has 93% of its kinetic energy on O. O moves furthest. So the crystal would distort at 0 K, unless zero-point motion prevents it. Heat can make such a structure stable, which harmonic phonons can't show.", "The remaining notes are on the crystal's structure and ground state.", "The crystal lies 61 meV per atom above another structure of this formula, one from Alexandria in space group Cmcm."]}, "run_times": {"this_property": ["Our DFT code, r²SCAN+rVV10 single point, 19 runs (10 atoms, 96 k-points): 17 to 38 s each on 4 vCPUs (AMD EPYC), summing to 8.4 min.", "Our DFT code, r²SCAN+rVV10 single point, 63 runs (20 atoms, 48 k-points): 13 to 24 s each on 16 vCPUs (AMD EPYC), summing to 18 min.", "Our DFT code, r²SCAN DFPT permittivity and Born charges with their ground state (10 atoms, 54 k-points, further k-points of its own for the field's response): 13 s on 16 vCPUs (AMD EPYC).", "phonopy, phonon spectrum and thermal properties from given force constants (10 atoms): 2 s on 4 vCPUs (AMD EPYC).", "phonopy, phonon density of states from given force constants (10 atoms): 2 s on 4 vCPUs (AMD EPYC).", "Together these used 5.3 vCPU-hours."]}}